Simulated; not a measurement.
{"material": "amorphous Si₈₀La₁₅Zr₅ oxynitride with 35% N", "nominal_atomic_percent": {"La": 5.69, "N": 21.73, "O": 40.36, "Si": 30.32, "Zr": 1.9}, "how_its_cells_were_made": "The learned potential PET-MAD-S 1.6 cooled 6 melts of about 99 atoms (starting temperature 3800 to 4200 K) at 84 to 92 K/ps, with its pressure corrected to DFT's, to 45% of their starting temperature, and then to 300 K in a few ps. VASP, in r²SCAN+rVV10 without spin, then relaxed each glass's atoms and volume at 0 K. Springs kept the hot anions from pairing. So fast a quench leaves more disorder than a real glass has, and the composition may really crystallise or unmix.", "cells": 6, "density": {"method": "The volume that VASP's r²SCAN+rVV10 gave after the learned potential's quench.", "known_error": "It was 4% from the measured density (root mean square) in 45 oxide glasses and dense films.", "g_per_cm3": 3.51}, "thermal_conductivity": {"method": "Calculated by the harmonic theory of Allen and Feldman, in r²SCAN+rVV10 without spin, by our plane-wave PAW DFT code. That relaxed each cell's atoms again at its volume, to 0.003 eV/Å, and found its force constants by perturbation theory, at 500 eV and Γ. They were interpolated to 4×4×4 wavevectors, with the long-ranged forces of the Born charges. A mode's diffusivity sums its couplings to the others by the heat flux, and we gave that sum's delta function a Gaussian's standard deviation of 1.5 to 1.6 meV, which is four spacings of the lower half of the modes. The modes have Bose–Einstein statistics, and the structure is frozen at every temperature. Anharmonicity, the long free paths of sound waves, any electrons' heat and a film's interfaces are left out.", "known_error": "It usually reads low, and it failed its check on films. For about 55 bulk oxide glasses at room temperature, it gave a median 0.8 of the measured value, and 0.65 to 1.1 for eight in ten. About a quarter of those were measured as diffusivities, which we multiplied by our own heat capacities. For 19 oxide and nitride films the median was 0.8 too, but that range was 0.5 to 1.6, and it predicted the changes between one laboratory's films no better than assuming none. In–Zn and In–Ga–Zn oxides read 0.45 to 0.75, and no oxide of Hf or Zr could be checked. Other temperatures are nearly unchecked, and the cold values can be much lower still, as Si₃N₄'s was at 100 K.", "numerical_tests": "In tests on three to fourteen oxide cells each, other k-points, a higher cutoff or HSE06 moved the value at 300 K by under 2%. Twice the atoms moved Al₂O₃'s by 2%, and SiO₂'s by −1 ± 8%. VASP's force constants, with our own sum, agreed within 3% in two cells.", "at_300_k_w_per_m_k": 0.83, "its_standard_error_over_the_cells": 0.03, "by_cell_at_300_k_w_per_m_k": {"1": 0.902, "2": 0.758, "3": 0.773, "4": 0.905, "5": 0.819, "6": 0.822}, "thermal_diffusivity_at_300_k_mm2_per_s": 0.427, "by_temperature_w_per_m_k": {"100 K": 0.366, "150 K": 0.537, "200 K": 0.663, "250 K": 0.758, "300 K": 0.83, "400 K": 0.929, "500 K": 0.99, "600 K": 1.03}}, "minimum_thermal_conductivity": {"method": "Cahill and Pohl's formula, for comparison, with the speeds of sound from Voigt's averages of VASP's r²SCAN+rVV10 elastic constants. For those a learned potential proposed how the ions follow a strain.", "known_error": "For about 75 oxides and nitrides, the value at 300 K was a median 1.0 times the measured one, and 0.7 to 1.6 for eight in ten. Such cells' Young's moduli average about a fifth under the measured ones, so the speeds are probably a tenth low.", "longitudinal_and_transverse_speeds_km_per_s": [6.52, 3.67], "at_300_k_w_per_m_k": 1.2, "at_high_temperature_w_per_m_k": 1.4}, "thermodynamics": {"method": "Our harmonic sums over the same r²SCAN+rVV10 modes of our DFT code, at constant volume.", "known_error": "They weren't checked against measurements. They leave out anharmonicity, expansion, the glass transition and the configurational entropy.", "heat_capacity_j_per_g_k": {"100 K": 0.192, "150 K": 0.306, "200 K": 0.403, "250 K": 0.485, "300 K": 0.554, "400 K": 0.656, "500 K": 0.723, "600 K": 0.768}, "vibrational_entropy_at_300_k_j_per_k_and_mole_of_atoms": 14.3, "zero_point_energy_mev_per_atom": 98.3}, "vibrations": {"method": "Our sums over the same harmonic r²SCAN+rVV10 modes and Allen–Feldman diffusivities of our DFT code, with the cells pooled. A participation ratio is 1 where all atoms share a mode's energy equally.", "known_error": "They weren't checked against measurements. In four cells of various glasses, VASP's wavenumbers agreed within about 5 cm⁻¹ (root mean square). So small a cell describes the lowest band poorly, and overstates a localised mode's participation ratio.", "columns": ["per cent of the modes", "their mean diffusivity in mm²/s", "per cent of the conductivity at 300 K", "their mean participation ratio at Γ", "per cent of the infrared intensity at Γ, by the Born charges of every cell"], "by_wavenumber_per_cm": {"0 to 100": [5.8, 0.645, 14.1, 0.12, 0.7], "100 to 200": [11.8, 0.563, 24.3, 0.34, 2.1], "200 to 300": [12.3, 0.469, 19.6, 0.43, 2.7], "300 to 400": [12.8, 0.438, 17.0, 0.47, 5.4], "400 to 500": [11.7, 0.383, 11.9, 0.44, 8.4], "500 to 600": [7.4, 0.28, 4.7, 0.38, 5.2], "600 to 700": [6.3, 0.233, 2.6, 0.3, 5.6], "700 to 800": [6.8, 0.194, 1.9, 0.25, 8.8], "800 to 900": [6.7, 0.162, 1.2, 0.18, 19.1], "900 to 1000": [7.7, 0.206, 1.3, 0.19, 21.2], "1000 to 1100": [6.6, 0.243, 1.0, 0.18, 13.6], "1100 to 1200": [3.1, 0.216, 0.3, 0.09, 5.4], "1200 to 1300": [0.8, 0.07, 0.0, 0.04, 1.8], "1300 to 1400": [0.1, 0.005, 0.0, 0.02, 0.1]}}, "dielectric_response": {"method": "Perturbation theory in r²SCAN+rVV10 by our DFT code, on a shifted 2×2×2 mesh, with the ions' part from the harmonic modes at Γ. One soft mode can dominate that part in a cell, so these are medians over every cell.", "known_error": "These weren't themselves checked against measurements. In 356 oxide cells both constants were a median 2% above those of a method in VASP, whose static constant erred by about 25% against measured oxides. That one was 1.6 to 1.8 times too high for five of nine films with much La or Zr, and only 0.4 to 0.6 of the four highest measured constants, those of Nb₂O₅, SrTa₂O₆, LaLuO₃ and a bismuth borate.", "electronic_dielectric_constant": 3.3, "static_dielectric_constant": 10.0, "mean_born_charges_e": {"La": 3.95, "N": -2.32, "O": -1.96, "Si": 3.24, "Zr": 4.52}}, "run_times": ["r²SCAN+rVV10 relaxation, perturbation theory with a field and Allen–Feldman sums in our DFT code, 6 runs (98 to 100 atoms): 354 to 434 s each on 16 vCPUs (AMD EPYC)."]}